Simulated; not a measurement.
{"formula": "CuC2N3", "space_group": "Cmcm", "property": "point defect", "of": {"defect": "Ag on Cu's site"}, "method": {"name": "r²SCAN+rVV10 supercell at one k-point, searched from several starting structures in PBEsol, corrected for its size, and set against HSE06's band edges", "program": "VASP 6.6.1, with our DFT code for the band edges and the permittivity, and pydefect 0.10.1 for the correction", "known_error": "This sort of defect wasn't checked systematically, but donors' levels deeper than 0.1 eV were 0.4 eV from measured ones on average, and anion vacancies' 0.6 eV; formation energies were 0.5 eV off for Schottky and Frenkel pairs, nearly all in halides, and a like calculation of neutral oxygen vacancies was 0.8 eV off."}, "notes": ["Charges from +2 to −2 were calculated, in a supercell of 108 atoms whose images lie 10.1 Å apart. There, at one mean-value k-point, away from Γ, VASP relaxed 13 defect structures with PBEsol, and then, with r²SCAN+rVV10, the best at each charge that the defect held. A relaxation stops, often at its first step in the second functional, once it is predicted to gain under 4 meV more in the first or 8 meV in the second, and that gain is counted. One that runs out of steps may have up to 50 meV left. The size correction (after Kumagai and Oba) uses a static permittivity of 4.1 to 8.4 by axis.", "Where Ag has a partly filled d or f shell, its levels are less sure, since r²SCAN misplaces such a shell.", "An electron that might trap itself beside it wasn't sought. Only the nearest neighbours are listed, so longer bonds may be left out. HSE06 often makes so wide a gap too narrow, by a few tenths of an eV or, in the widest, by over 2 eV, so levels may lie further from one edge or both than is given, and one just inside the true gap may be missed. The edges' error also passes into the formation energies of charged states, and of those with a shallow or localised carrier.", "The remaining notes are on the crystal's structure and ground state.", "The gap in r²SCAN+rVV10 is typically 20 to 30% too narrow, by our tests."], "caution": "Some of these results are doubtful; see the notes after them.", "structure": {"cell": {"a": 3.37, "b": 5.791, "c": 15.611}, "sites": [["Cu", "4a", 0, 0, 0], ["C", "8f", 0, 0.1842, 0.1767], ["N", "4c", 0, 0.2846, 0.25], ["N", "8f", 0, 0.1197, 0.1059]], "relaxed_in": "r²SCAN+rVV10", "starting_structure": "a calculated one from the Materials Cloud three-dimensional crystals database, as copied in the data set Massive Atomic Diversity"}, "values": {"host_band_gap_eV": 3.4, "stable_charges": [0], "transition_levels": [], "formation_energy_with_fermi_level_at_valence_band_top_eV": {"0": 0.5, "-1": 4.45}, "formation_energy_with_fermi_level_in_mid_gap_eV": 0.5, "growth_for_these_energies": {"chemical_potentials_from_elements_at_0_K_eV": {"Ag": 0.0, "Cu": 0.0}, "in_equilibrium_with": ["the phases into which the crystal would decompose, in its place", "elemental Ag", "elemental Cu"]}}, "ground_state": {"method": "r²SCAN+rVV10", "program": "our DFT code", "energy_above_hull_meV_per_atom": 346, "magnetic_order": "none"}, "notes_on_the_results": {"notes": ["Aligned by the mean electrostatic potential, HSE06's valence-band top lies 0.74 eV below r²SCAN+rVV10's, and its conduction-band bottom 0.36 eV above r²SCAN+rVV10's, whose gap is 2.30 eV with the supercell's settings. Unless it is said below, a deep level stays put while those edges move, so its depth changes by that edge's shift.", "The defect is neutral at every Fermi level, with no level in the gap.", "At a charge of 0, it has 2 N at 2.01 Å, where Cu had 2 N at 1.79 Å.", "By these energies the crystal can't form from N₂ at 1000 K and 1 bar (−1.03 eV for N), so, of the growths that its competing phases allow, the one that needs the least of that gas is taken, whether or not it is the best. These energies put the crystal 322 meV per atom above its competing phases of other formulas, so it is taken as level with them, which narrows the chemical potentials' range or fixes them.", "With the Fermi level at the valence-band top, the formation energy is 8.60 eV at a charge of −2. By these runs that charge is never stable, and in a larger cell the defect may not keep it.", "No growth is in equilibrium with so unstable a crystal. Its own atoms' chemical potentials are on average 0.32 eV higher than those that are used, and one element's may be many times that, which would shift the formation energies, but not the levels."]}, "run_times": {"this_property": ["Our DFT code, r²SCAN single point, 2 runs (12 atoms): 7 s (288 k-points) and 9 s (60 k-points) on 4 vCPUs.", "Our DFT code, r²SCAN single point with band energies, 3 runs (12 atoms): from 5 s (60 k-points, bands at 12 k-points) to 13 s (60 k-points, bands at 106 k-points) on 4 vCPUs (Intel Xeon 6975P-C), summing to 28 s.", "Our DFT code, HSE06 single point with band energies (12 atoms, 60 k-points, bands at 2 k-points): 10 min on 16 vCPUs (AMD EPYC).", "Our DFT code, r²SCAN DFPT Γ-point phonons, permittivity and Born charges with their ground state (12 atoms, 128 k-points, further k-points of its own for the field's response): 2.3 min on 4 vCPUs (Intel Xeon Platinum 8488C).", "pydefect, finite-size charge corrections, 12 runs: 2 to 4 s each on 4 vCPUs, summing to 36 s.", "Its runs, timed or not, include those on the perfect crystal, and any on an element, but not those behind its hull of competing phases."]}}